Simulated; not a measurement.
{"formula": "MgCd2O3", "space_group": "Cc", "property": "band gap", "method": {"name": "HSE06, without phonons or spin–orbit coupling, but for the values that name the coupling", "program": "dft", "known_error": "In our tests on 31 oxides and halides of Zn, Cd, Ga, In, Ge, Sn or Sb, HSE06's gap was nearly always narrower than the measured one, by 0.55 eV on average."}, "caution": "The crystal's structure or ground state is in some doubt; see the notes after the results.", "structure": {"cell": {"a": 5.968, "b": 10.457, "c": 5.924, "beta": 108.53}, "sites": [["Mg", "4a", 0, 0.0795, 0], ["Cd", "4a", 0.0026, 0.2433, 0.4986], ["Cd", "4a", 0.4964, 0.0841, 0.4985], ["O", "4a", 0.1088, 0.0676, 0.3522], ["O", "4a", 0.1174, 0.2349, 0.8893], ["O", "4a", 0.1526, 0.4147, 0.3887]], "relaxed_in": "r²SCAN", "starting_structure": "a calculated one from the Alexandria database"}, "values": {"band_gap_eV": 2.01, "gap_type": "direct", "valence_top_at": "Γ", "conduction_bottom_at": "Γ", "least_direct_gap_eV": 2.01, "band_gap_with_spin_orbit_eV": 2.0}, "ground_state": {"method": "r²SCAN", "program": "dft", "energy_above_hull_meV_per_atom": 108, "band_gap_eV": 1.05, "magnetic_order": "none"}, "notes_on_the_results": {"notes": ["The gap with spin–orbit coupling is HSE06's, less the 0.01 eV that the coupling takes from the gap in r²SCAN on this structure.", "The remaining notes are on the crystal's structure and ground state.", "Another structure of this formula, one from Alexandria in space group Cmc2_1, lies 23 meV per atom below the crystal."]}, "run_times": {"this_property": ["HSE06 single point with band energies (12 atoms, 100 k-points, bands at 3 k-points): 43 s on 16 vCPUs (AMD EPYC).", "r²SCAN+SOC single point with band energies (12 atoms, 60 k-points, with a search for the band edges over many further k-points): 30 s on 16 vCPUs (AMD EPYC).", "Together these used 19 vCPU-minutes.", "Of these, the runs added for a study of the band edges with spin–orbit coupling (methods run: r²SCAN+SOC) used 8.0 vCPU-minutes.", "A calculation may also rest on runs that weren't added for it."]}}